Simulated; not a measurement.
{"formula": "KBiGeO4", "space_group": "P2_1/m", "property": "effective masses", "method": {"name": "r²SCAN without spin–orbit coupling or phonons, as the bare bands' conductivity masses, averaged over each edge's carriers at 300 K", "program": "The DFT code and BoltzTraP2 26.3.1"}, "notes": ["A carrier's mass is the harmonic mean over directions.", "The distance to the next band is the least at one k-point, among the states within 0.1 eV of the edge.", "Spin–orbit coupling on its heavy atoms can change the masses markedly.", "Coordinates of k are in the reciprocal axes of the conventional cell.", "The remaining notes are on the crystal's structure and ground state.", "With spin–orbit coupling a gap in r²SCAN is usually too narrow, so it needn't be nearer the real one than the gap without."], "caution": "Some of these results are doubtful; see the notes after them.", "structure": {"cell": {"a": 6.196, "b": 5.922, "c": 7.451, "beta": 113.8}, "sites": [["K", "2e", 0.1866, 0.25, 0.4571], ["Bi", "2e", 0.295, 0.25, 1.0149], ["Ge", "2e", 0.7669, 0.25, 0.8033], ["O", "2e", 0.9615, 0.25, 0.6895], ["O", "2e", 0.9717, 0.25, 0.0558], ["O", "4f", 0.4186, 0.5128, 0.237]], "relaxed_in": "r²SCAN", "starting_structure": "a calculated one from the Alexandria database"}, "values": {"electron_mass_mₑ": 1.0, "electron_masses_by_direction_mₑ": {"along a": 0.56, "along b": 0.94, "normal to the ab plane": 7.6}, "electron_density_of_states_mass_mₑ": 2.3, "effective_density_of_conduction_states_at_300_K_per_cm3": 8.7e+19, "conduction_bottom_at": "near k = (0.5, 0.36, −0.01)", "distance_to_the_next_conduction_band_eV": 0.0, "hole_mass_mₑ": 3.8, "hole_masses_by_direction_mₑ": {"along b": 2.5, "at 2° from a": 2.7, "at 2° from the normal to the ab plane": 31}, "hole_density_of_states_mass_mₑ": 9.0, "effective_density_of_valence_states_at_300_K_per_cm3": 6.7e+20, "valence_top_at": "near k = (0.52, 0.27, −0.44)", "distance_to_the_next_valence_band_eV": 0.0}, "ground_state": {"method": "r²SCAN", "program": "dft", "energy_above_hull_meV_per_atom": 41, "magnetic_order": "none"}, "notes_on_the_results": {"notes": ["The remaining notes are on the crystal's structure and ground state.", "Without spin–orbit coupling, a wide gap in r²SCAN of an oxide of Bi is typically within about 10% of the measured edge of absorption."], "on_the_method": {"known_error": "We have no test on bands as narrow as its holes', whose masses depend strongly on the functional, and whose real carriers often hop as small polarons."}}, "run_times": {"this_property": ["r²SCAN single point with band energies, 5 runs (14 atoms, 36 k-points): from 8 s (bands at 70 k-points) to 32 s (bands at 257 k-points) on 16 vCPUs, summing to 86 s.", "r²SCAN single point with band energies, 2 runs (14 atoms, 36 k-points): 22 s (bands at 2 k-points) and 25 s (bands at 39 k-points) on 4 vCPUs (Intel Xeon).", "BoltzTraP2, band interpolation and Boltzmann transport (14 atoms, 4 bands, 618 irreducible k-points): 29 s on 4 vCPUs (Intel Xeon).", "Together these used 28 vCPU-minutes."]}}